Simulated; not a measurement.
{"material": "amorphous Hf₀.₈Ba₀.₂O₁.₈ on GaN", "family": "amorphous insulators on GaN and silicon carbide", "design": {"channel": "GaN", "host": "Hf", "guest": "Ba", "share": 0.2, "nitrogen": 0}, "what": "one cell of amorphous Hf₀.₈Ba₀.₂O₁.₈", "formula": "Ba7Hf28O63", "method": "Quenched from the melt with the learned potential PET-MAD, which also gave the vibrations, and relaxed with its cell in r²SCAN (our DFT code). The gap with vibrations is from one snapshot, so its difference from the gap at rest is noisy. A gap is at Γ. It passes over one filled level for every 20 anions, and up to as many empty ones that are spread over fewer than ten atoms. The optical permittivity is from r²SCAN in VASP.", "check_against_measurements": {"summary": "Barriers for holes were compared with 18 photoemission values from three groups, mostly of simple oxides on GaN. A change of insulator within one group's values was 0.63 eV off, against 1.03 eV for predicting no change, but among the metal oxides alone it was hardly better than predicting no change. Barriers for electrons failed the same check (1.6 eV off, no better than no change), and oxynitrides, the interface's own dipole and the other properties are unchecked.", "properties": {"barrier for holes": {"bar": "missed, with an error in a change of 0.63 eV, where 0.5 was allowed and predicting no change gives 1.03", "least_change_taken_as_resolved": "0.65 eV"}}, "failed": {"barrier for electrons": "an error in a change of 1.63 eV, against a bar of 0.50 and 1.60 for predicting no change"}}, "known_limit": "Against 12 measured cases on GaN and SiC, ten of this method's conduction edges were within about 0.8 eV, as often high as low. MgO's was about 3 eV too low, and that of an oxide of Al and Ti 1.5 eV too high. So a change in the barrier for electrons between insulators was no better than predicting none.", "caveats": ["By our own rule, a cell is partly crystallised if its cations' strongest Bragg peak is over half a perfect crystal's. Glassy ones have 0.15 to 0.4 of it, and some lie between.", "The hybrid's gaps of these glasses can miss those of real films by about 2 eV either way. Silica's is 9.9 eV against a measured 8.9 (Afanas'ev and Stesmans, 2000), and MgO's barriers on GaN are 2.3 eV for holes and 0.1 for electrons, against a measured 1.2 and 2.8 (Supardan and colleagues, 2019)."], "quench_ps": 14.1, "partly_crystallised": false, "density_g_cm3": 7.677, "optical_permittivity_zz": 3.663, "gap_ev": {"r2scan": 4.458, "hse06": 5.509, "dielectric_dependent_pbe0": 6.468, "dielectric_dependent_pbe0_with_vibrations": 6.183}, "cations": {"Ba": {"anions_around": 6.429, "median_bond_angstrom": 2.742}, "Hf": {"anions_around": 6.0, "median_bond_angstrom": 2.083}}, "largest_force_left_ev_angstrom": 0.01, "structure_from_learned_potential": {"lattice_angstrom": [[11.499, 0.0, 0.0], [0.0, 11.499, 0.0], [0.0, 0.0, 11.499]], "sites_fractional": [["O", 0.2722, 0.3426, 0.8262], ["Hf", 0.1858, 0.3017, 0.375], ["Ba", 0.9252, 0.6833, 0.6647], ["O", 0.9735, 0.8335, 0.1418], ["Hf", 0.8424, 0.9469, 0.1921], ["Hf", 0.2436, 0.627, 0.9996], ["O", 0.3732, 0.2305, 0.6501], ["O", 0.9131, 0.1032, 0.1856], ["Hf", 0.1839, 0.8604, 0.838], ["O", 0.8388, 0.2521, 0.7034], ["O", 0.388, 0.5348, 0.0197], ["O", 0.9305, 0.7512, 0.454], ["O", 0.4201, 0.5145, 0.6509], ["O", 0.9886, 0.0961, 0.6577], ["Hf", 0.78, 0.418, 0.687], ["Hf", 0.417, 0.0092, 0.9799], ["O", 0.192, 0.5343, 0.7046], ["O", 0.1983, 0.025, 0.1802], ["O", 0.2426, 0.1235, 0.4262], ["Ba", 0.9904, 0.6005, 0.2947], ["O", 0.4991, 0.7551, 0.2701], ["Hf", 0.939, 0.8296, 0.958], ["O", 0.1223, 0.317, 0.6565], ["O", 0.8295, 0.9112, 0.6121], ["O", 0.624, 0.9412, 0.4505], ["O", 0.1633, 0.4723, 0.9749], ["O", 0.1191, 0.4278, 0.2893], ["O", 0.7951, 0.9192, 0.0167], ["O", 0.8367, 0.6919, 0.9274], ["Hf", 0.3662, 0.3632, 0.987], ["O", 0.748, 0.5484, 0.2739], ["Hf", 0.6291, 0.3243, 0.9605], ["O", 0.4891, 0.3724, 0.874], ["Hf", 0.3234, 0.0881, 0.2819], ["O", 0.5892, 0.1332, 0.9749], ["O", 0.2811, 0.9025, 0.9879], ["O", 0.3328, 0.1765, 0.9678], ["Hf", 0.5804, 0.5879, 0.5978], ["Ba", 0.0618, 0.2689, 0.1157], ["O", 0.5347, 0.5513, 0.4276], ["O", 0.5519, 0.8951, 0.94], ["Hf", 0.7998, 0.0749, 0.659], ["Hf", 0.0156, 0.0876, 0.8361], ["O", 0.4095, 0.0343, 0.8055], ["Hf", 0.7714, 0.399, 0.1884], ["Hf", 0.3208, 0.7602, 0.3275], ["O", 0.2976, 0.7036, 0.8516], ["Hf", 0.633, 0.6563, 0.3362], ["O", 0.1622, 0.8272, 0.3055], ["O", 0.9028, 0.3328, 0.2713], ["Hf", 0.9705, 0.2646, 0.5812], ["Hf", 0.2998, 0.1631, 0.7919], ["O", 0.8758, 0.9837, 0.3664], ["O", 0.4975, 0.3096, 0.0988], ["O", 0.0544, 0.9776, 0.9719], ["O", 0.1779, 0.0381, 0.7804], ["Hf", 0.7922, 0.8531, 0.4549], ["Hf", 0.2993, 0.3901, 0.6436], ["O", 0.6829, 0.0278, 0.2064], ["Hf", 0.6807, 0.0058, 0.9038], ["O", 0.4826, 0.7236, 0.672], ["O", 0.0121, 0.8457, 0.7958], ["Hf", 0.5885, 0.1724, 0.1748], ["O", 0.0517, 0.2498, 0.8821], ["Ba", 0.4664, 0.9518, 0.6078], ["O", 0.3825, 0.9212, 0.3599], ["Hf", 0.8557, 0.1793, 0.337], ["Ba", 0.5448, 0.6677, 0.9035], ["O", 0.7319, 0.2571, 0.0862], ["Ba", 0.0916, 0.9573, 0.4898], ["Hf", 0.1524, 0.8707, 0.1291], ["Hf", 0.5586, 0.9302, 0.2959], ["O", 0.677, 0.4842, 0.0369], ["O", 0.1057, 0.7482, 0.9785], ["O", 0.2763, 0.2517, 0.235], ["O", 0.4994, 0.1278, 0.3258], ["Hf", 0.3121, 0.6702, 0.6584], ["O", 0.0226, 0.2153, 0.4203], ["O", 0.2642, 0.7166, 0.1514], ["Hf", 0.8305, 0.5211, 0.9449], ["O", 0.4598, 0.0238, 0.1495], ["O", 0.9454, 0.4915, 0.8098], ["O", 0.6895, 0.266, 0.2975], ["O", 0.6382, 0.4157, 0.5971], ["Ba", 0.5194, 0.3146, 0.4489], ["O", 0.2318, 0.8273, 0.6723], ["O", 0.7123, 0.5869, 0.7236], ["O", 0.6476, 0.0364, 0.7347], ["O", 0.8103, 0.1682, 0.5056], ["O", 0.9082, 0.4291, 0.5703], ["O", 0.7519, 0.3828, 0.8581], ["O", 0.2954, 0.3866, 0.4735], ["Hf", 0.1005, 0.4117, 0.8174], ["O", 0.6871, 0.7024, 0.496], ["O", 0.9074, 0.4666, 0.084], ["O", 0.723, 0.8166, 0.2805], ["O", 0.3024, 0.6917, 0.4823], ["O", 0.8458, 0.0481, 0.8377]]}, "structure_after_r2scan": {"lattice_angstrom": [[11.43, -0.237, 0.082], [-0.237, 10.506, 0.235], [0.082, 0.235, 12.56]], "sites_fractional": [["O", 0.3022, 0.3792, 0.8057], ["Hf", 0.1992, 0.3113, 0.3592], ["Ba", 0.9018, 0.7622, 0.7023], ["O", 0.9387, 0.8452, 0.1573], ["Hf", 0.8078, 0.9603, 0.1973], ["Hf", 0.2504, 0.6575, 0.0101], ["O", 0.3798, 0.208, 0.6639], ["O", 0.8957, 0.1274, 0.1981], ["Hf", 0.2174, 0.8665, 0.8197], ["O", 0.8893, 0.2412, 0.7252], ["O", 0.4031, 0.5774, 0.0059], ["O", 0.9184, 0.791, 0.4922], ["O", 0.4294, 0.4988, 0.6236], ["O", 0.974, 0.0617, 0.6341], ["Hf", 0.8123, 0.4208, 0.7045], ["Hf", 0.4207, 0.0114, 0.9677], ["O", 0.2004, 0.5217, 0.6618], ["O", 0.1689, 0.9998, 0.1659], ["O", 0.2214, 0.1148, 0.3899], ["Ba", 0.9697, 0.5725, 0.3977], ["O", 0.4741, 0.7096, 0.3044], ["Hf", 0.9455, 0.8583, 0.9786], ["O", 0.1469, 0.2715, 0.6382], ["O", 0.7389, 0.9146, 0.6105], ["O", 0.5811, 0.9462, 0.4498], ["O", 0.1958, 0.4671, 0.978], ["O", 0.1989, 0.5092, 0.3461], ["O", 0.7875, 0.9489, 0.0283], ["O", 0.8396, 0.7143, 0.9242], ["Hf", 0.3732, 0.3912, 0.9673], ["O", 0.735, 0.5483, 0.2556], ["Hf", 0.636, 0.3359, 0.9621], ["O", 0.5152, 0.4183, 0.8767], ["Hf", 0.2995, 0.0753, 0.2537], ["O", 0.5826, 0.1373, 0.9695], ["O", 0.3072, 0.8483, 0.9663], ["O", 0.3321, 0.1881, 0.9494], ["Hf", 0.5987, 0.5616, 0.6011], ["Ba", 0.0692, 0.2355, 0.0766], ["O", 0.563, 0.4931, 0.4474], ["O", 0.5565, 0.901, 0.9113], ["Hf", 0.7907, 0.0822, 0.6593], ["Hf", 0.0043, 0.1043, 0.8078], ["O", 0.3606, 0.0114, 0.8158], ["Hf", 0.7899, 0.4058, 0.1744], ["Hf", 0.2879, 0.683, 0.3333], ["O", 0.2252, 0.6623, 0.8378], ["Hf", 0.6233, 0.6278, 0.3467], ["O", 0.1246, 0.7652, 0.3326], ["O", 0.917, 0.3726, 0.2757], ["Hf", 0.9908, 0.2568, 0.576], ["Hf", 0.2755, 0.1826, 0.7956], ["O", 0.8371, 0.0033, 0.3609], ["O", 0.4903, 0.324, 0.0791], ["O", 0.0049, 0.0452, 0.9606], ["O", 0.1578, 0.0433, 0.7632], ["Hf", 0.7657, 0.8629, 0.4599], ["Hf", 0.3052, 0.3639, 0.6086], ["O", 0.6341, 0.0029, 0.1919], ["Hf", 0.6921, 0.0176, 0.903], ["O", 0.501, 0.7115, 0.6768], ["O", 0.0431, 0.8502, 0.8386], ["Hf", 0.5654, 0.1756, 0.1669], ["O", 0.0986, 0.2662, 0.8501], ["Ba", 0.4931, 0.9596, 0.6501], ["O", 0.3429, 0.8975, 0.3166], ["Hf", 0.8607, 0.2008, 0.3454], ["Ba", 0.5821, 0.6625, 0.888], ["O", 0.7165, 0.2579, 0.0931], ["Ba", 0.1312, 0.9268, 0.4985], ["Hf", 0.1135, 0.8242, 0.1795], ["Hf", 0.5243, 0.9138, 0.3105], ["O", 0.705, 0.4993, 0.0263], ["O", 0.0834, 0.7474, 0.032], ["O", 0.2469, 0.2625, 0.2166], ["O", 0.4745, 0.1229, 0.3042], ["Hf", 0.3286, 0.6624, 0.6418], ["O", 0.0309, 0.2564, 0.4197], ["O", 0.2519, 0.7011, 0.1672], ["Hf", 0.8619, 0.5268, 0.9417], ["O", 0.4203, 0.0516, 0.1219], ["O", 0.9711, 0.5138, 0.8097], ["O", 0.7011, 0.2596, 0.2923], ["O", 0.6692, 0.3858, 0.6248], ["Ba", 0.5612, 0.2547, 0.4676], ["O", 0.2664, 0.8369, 0.6706], ["O", 0.7326, 0.5917, 0.7161], ["O", 0.6516, 0.0997, 0.7537], ["O", 0.8133, 0.1885, 0.5141], ["O", 0.9314, 0.436, 0.5827], ["O", 0.7751, 0.377, 0.8649], ["O", 0.3301, 0.3351, 0.4582], ["Hf", 0.1452, 0.4685, 0.8167], ["O", 0.6876, 0.6831, 0.4906], ["O", 0.9283, 0.4487, 0.0669], ["O", 0.6998, 0.813, 0.3047], ["O", 0.3044, 0.701, 0.4916], ["O", 0.8424, 0.9927, 0.8104]]}, "run_times": ["r²SCAN and HSE06 on the channel's crystal in our DFT code (4 atoms): 11 s on 16 vCPUs (Intel Xeon).", "melt, quench and vibrations of the glass with PET-MAD, 6 runs (98 atoms): 853 to 956 s each on 4 vCPUs (Intel Xeon).", "r²SCAN relaxation of the glass in our DFT code, 6 runs (98 atoms): 169 to 1,075 s each on 16 vCPUs (AMD EPYC, Intel Xeon).", "levels of the glass in our DFT code, once with HSE06 and twice with dielectric-dependent PBE0, 6 runs (98 atoms): 490 to 875 s each on 16 vCPUs (AMD EPYC, Intel Xeon).", "melt and quench of the insulator on the channel with PET-MAD, 10 runs (275 atoms): 776 to 3,564 s each on 16 vCPUs (AMD EPYC, Intel Xeon).", "r²SCAN relaxation of the stack in our DFT code, 10 runs (365 atoms): 426 to 1,045 s each on 16 vCPUs (AMD EPYC, Intel Xeon)."]}